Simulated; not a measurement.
{"formula": "YPt3Ga2", "space_group": "P6/mmm", "property": "Bader charges", "method": {"name": "r²SCAN, with Bader's analysis of the density", "program": "our DFT code", "known_error": "In our tests on over 100 crystals, our DFT code's and VASP's mean charges of an element differed by 0.01 e in the median, and by about 0.3 e at most, in perchlorates, where our DFT code's match a calculation with all the electrons."}, "notes": ["A Bader charge is not an oxidation state: in a salt it's usually smaller, and in an alloy it also counts how the atoms share the space.", "Our own script averages the atoms' charges, and gives any maximum of the density on a bond between two like atoms of a non-metal or metalloid to those atoms.", "Electrons between the atoms, as in an electride, count as an atom's unless the density has a maximum there.", "The values leave out spin–orbit coupling."], "values": {"mean_charges_e": {"Y": 1.88, "Pt": -1.0, "Ga": 0.56}, "mean_basin_volumes_Å3": {"Y": 15.9, "Pt": 21.6, "Ga": 12.3}}, "structure": {"cell": {"a": 5.516, "c": 3.995}, "sites": [["Y", "1a", 0, 0, 0], ["Pt", "3g", 0.5, 0, 0.5], ["Ga", "2c", "1/3", "2/3", 0]], "relaxed_in": "r²SCAN", "starting_structure": "a calculated one from the Alexandria database"}, "ground_state": {"method": "r²SCAN", "program": "our DFT code", "energy_above_hull_meV_per_atom": 60, "magnetic_order": "none"}, "notes_on_the_results": {"notes": ["The remaining notes are on the crystal's structure and ground state.", "The crystal lies 60 meV per atom above another structure of this formula, one from Alexandria in space group P6_3/mmc."]}, "run_times": {"this_property": ["Our DFT code, r²SCAN single point with Bader charges (6 atoms, 1,053 k-points): 18 s on 4 vCPUs (AMD EPYC)."]}}